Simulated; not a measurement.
{"formula": "Cs2BaHgF6", "space_group": "Fm-3m", "property": "band gap", "method": {"name": "HSE06, without phonons or spin–orbit coupling, but for the values that name the coupling", "program": "dft"}, "notes": ["HSE06's band edges were sought on its k-mesh, at points where the ground state's bands lie at or near their edges, and where its own levels pointed to a narrower gap. So a place that symmetry doesn't fix is usually taken from those bands, and is only rough.", "The change that spin–orbit coupling makes to the gap is from HSE06 made self-consistent with it.", "Coordinates of k are in the reciprocal axes of the conventional cell."], "structure": {"cell": {"a": 9.626}, "sites": [["Cs", "8c", 0.25, 0.25, 0.25], ["Ba", "4a", 0, 0, 0], ["Hg", "4b", 0.5, 0.5, 0.5], ["F", "24e", 0.2615, 0, 0]], "relaxed_in": "r²SCAN", "starting_structure": "a calculated one from the Alexandria database"}, "values": {"band_gap_eV": 5.17, "gap_type": "indirect", "valence_top_at": "L", "conduction_bottom_at": "Γ", "least_direct_gap_eV": 5.71, "least_direct_gap_at": "near k = (0.33, 0, 0)", "band_gap_with_spin_orbit_eV": 5.02, "least_direct_gap_with_spin_orbit_eV": 5.59}, "ground_state": {"method": "r²SCAN", "program": "dft", "energy_above_hull_meV_per_atom": 60, "band_gap_eV": 3.89, "band_gap_with_spin_orbit_eV": 3.75, "magnetic_order": "none"}, "notes_on_the_results": {"on_the_method": {"known_error": "In our tests on ten ionic halides to which it gave 4 to 6 eV, HSE06 was 1.1 to 2.6 eV narrower than the measured band gap."}}, "run_times": {"this_property": ["HSE06 single point with band energies, 2 runs (10 atoms): 5 s (3×3×3 k-mesh, bands at 4 k-points) and 8 s (16 k-points, bands at 2 k-points) on 16 vCPUs.", "HSE06+SOC single point with band energies (10 atoms, 16 k-points, bands at 2 k-points): 22 s on 16 vCPUs (AMD EPYC).", "Together these used 9.3 vCPU-minutes."]}}